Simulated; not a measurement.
{"formula": "Y2GeBr2", "space_group": "P-3m1", "property": "relaxed structure and formation energy", "method": {"name": "r²SCAN+rVV10", "program": "dft", "known_error": "On layered crystals in our tests, it missed measured formation enthalpies by 0.08 eV per atom and volumes by 1.9% on average. Its competing phases and elements may have used any of our builds. Put on one zero, their energies agreed within 0.13 meV per atom in nine of ten, but about one magnetic run in fifty ended in another state."}, "notes": ["The hull is built from a list of measured and predicted phases of these elements, in the same method. Most of those were relaxed by a learned potential and then loosely by DFT, which in a few left the potential's cell as it was.", "In our tests the cohesive energies of 22 transition metals missed by 0.4 eV per atom on average, and a compound carries its elements' errors in proportion."], "caution": "Some of these results are doubtful; see the notes after them.", "structure": {"cell": {"a": 4.119, "c": 9.796}, "sites": [["Y", "2d", "1/3", "2/3", 0.1621], ["Ge", "1a", 0, 0, 0], ["Br", "2d", "1/3", "2/3", 0.6594]], "relaxed_in": "r²SCAN+rVV10", "before_relaxation": {"source": "a calculated one from the Alexandria database", "space_group": "P-3m1", "cell": {"a": 4.149, "c": 10.53}, "sites": [["Y", "2d", "1/3", "2/3", 0.1518], ["Ge", "1a", 0, 0, 0], ["Br", "2d", "1/3", "2/3", 0.6809]]}}, "values": {"formation_energy_eV_per_atom": -1.697, "energy_above_hull_meV_per_atom": 0, "cohesive_energy_eV_per_atom": 4.84, "band_gap_eV": 0.3, "gap_is_direct": false, "least_direct_gap_eV": 0.72, "density_g_per_cm3": 4.73, "volume_Å3_per_atom": 28.78, "magnetic_order": "none", "dimensions_of_bonding": 2, "is_polar": false, "nearest_neighbours_Å": {"Y–Ge": 2.86, "Y–Br": 2.95}, "neighbours": {"Y": "3 Ge at 2.86 Å and 3 Br at 2.95 Å", "Ge": "6 Y at 2.86 Å [octahedron]", "Br": "3 Y at 2.95 Å"}, "shortest_distances_of_other_pairs_Å": {"Y–Y": 3.97}, "lowest_mixture_of_other_formulas": [{"formula": "YBr3", "space_group": "C2/m", "share_of_atoms": 0.533, "formation_energy_eV_per_atom": -2.13, "structure_is_from": "the Materials Project"}, {"formula": "Y4Ge3", "space_group": "I-43d", "share_of_atoms": 0.467, "formation_energy_eV_per_atom": -1.031, "structure_is_by_analogy": true}], "energy_above_that_mixture_meV_per_atom": -80}, "notes_on_the_results": {"notes": ["DFT reaches this structure both by itself and after a learned potential has taken the relaxation's first steps. No distortion of lower symmetry was looked for, except any that an order of spins or orbitals brings, so the crystal may be unstable against one.", "With a gap as narrow as this crystal's, r²SCAN+rVV10 can put the wrong valley lowest, as it does in Ge.", "Through its 3 Br, Y shares corners with 6 Y (Y–Br–Y 88°). That count leaves out Ge.", "The strongest bonds, judged by their lengths, form layers, and the shortest contact between those is Br–Br at 3.93 Å.", "The formation energy is relative to hcp Y (ferromagnetic in r²SCAN+rVV10, unlike the real metal; the moments lower that metal by about 40 meV per Y atom), diamond Ge and solid Br₂.", "Another structure of this formula, one built by analogy with a form of Y₂GeI₂, in space group R-3m, lies 1 meV per atom below the crystal, which counts as a tie, and has nearly the same volume.", "No moments survive from a start with parallel spins.", "The band gap is indirect, from Γ to M. The least direct gap lies at M.", "In r²SCAN+rVV10, a gap as narrow as this crystal's is often half the real one, or less."]}, "run_times": {"relaxation_and_ground_state": ["The learned potential PET-MAD, first guess at the structure, which DFT may not use (5 atoms): 12 s on 4 vCPUs (Intel Xeon).", "r²SCAN+rVV10 single point, 6 runs (5 atoms): from 3 s (72 k-points, light settings) to 8 s (400 k-points) on 4 vCPUs (Intel Xeon), summing to 35 s.", "r²SCAN+rVV10 relaxation, 4 runs (5 atoms): from 7 s (72 k-points, 5 steps) to 12 s (243 k-points, 5 steps) on 4 vCPUs (Intel Xeon), summing to 38 s.", "r²SCAN+rVV10 single point with band energies, 2 runs (5 atoms, 243 k-points): 6 s (bands at 26 k-points) and 11 s (bands at 111 k-points) on 4 vCPUs (Intel Xeon).", "Together these used 6.8 vCPU-minutes."]}}